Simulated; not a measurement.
{"material": "amorphous Ge₀.₉Ti₀.₁O₂ on GaN", "family": "amorphous insulators on GaN and silicon carbide", "design": {"channel": "GaN", "host": "Ge", "guest": "Ti", "share": 0.1, "nitrogen": 0}, "what": "one periodic stack of amorphous Ge₀.₉Ti₀.₁O₂ and GaN(0001), with two interfaces", "formula": "Ga120Ti4Ge36H18N120O89", "method": "Quenched from the melt with the learned potential PET-MAD, and partly relaxed in r²SCAN with the channel's inner planes held. The barriers use this stack's line-up, HSE06 edges for the channel, and dielectric-dependent PBE0 edges for the vibrating glass. The channel is two mirrored halves, whose backs are capped with hydrogen and face each other across a gap.", "check_against_measurements": {"summary": "Barriers for holes were compared with 18 photoemission values from three groups, mostly of simple oxides on GaN. A change of insulator within one group's values was 0.63 eV off, against 1.03 eV for predicting no change, but among the metal oxides alone it was hardly better than predicting no change. Barriers for electrons failed the same check (1.6 eV off, no better than no change), and oxynitrides, the interface's own dipole and the other properties are unchecked.", "properties": {"barrier for holes": {"bar": "missed, with an error in a change of 0.63 eV, where 0.5 was allowed and predicting no change gives 1.03", "least_change_taken_as_resolved": "0.65 eV"}}, "failed": {"barrier for electrons": "an error in a change of 1.63 eV, against a bar of 0.50 and 1.60 for predicting no change"}}, "known_limit": "Against 12 measured cases on GaN and SiC, ten of this method's conduction edges were within about 0.8 eV, as often high as low. MgO's was about 3 eV too low, and that of an oxide of Al and Ti 1.5 eV too high. So a change in the barrier for electrons between insulators was no better than predicting none.", "caveats": ["By our own rule, a cell is partly crystallised if its cations' strongest Bragg peak is over half a perfect crystal's. Glassy ones have 0.15 to 0.4 of it, and some lie between.", "The hybrid's gaps of these glasses can miss those of real films by about 2 eV either way. Silica's is 9.9 eV against a measured 8.9 (Afanas'ev and Stesmans, 2000), and MgO's barriers on GaN are 2.3 eV for holes and 0.1 for electrons, against a measured 1.2 and 2.8 (Supardan and colleagues, 2019)."], "quench_ps": 14.1, "partly_crystallised": false, "strongest_bragg_peak_of_the_cations": 0.213, "barriers_ev": {"electrons": 1.218, "holes": 2.371}, "r2scan_gap_at_one_k_point_ev": 2.398, "largest_force_left_ev_angstrom": 0.075, "structure_from_learned_potential": {"lattice_angstrom": [[9.567, 5.524, 0.0], [-9.567, 5.524, 0.0], [0.0, 0.0, 49.587]], "sites_fractional": [["Ga", 0.0012, 0.5134, 0.5665], ["Ga", 0.1683, 0.835, 0.5681], ["Ga", 0.9944, 0.0018, 0.5681], ["Ga", 0.1639, 0.3387, 0.5673], ["Ga", 0.3311, 0.6711, 0.565], ["Ga", 0.3359, 0.1711, 0.5672], ["Ga", 0.4985, 0.5039, 0.5631], ["Ga", 0.6605, 0.8329, 0.5651], ["Ga", 0.5014, 0.0089, 0.5634], ["Ga", 0.6695, 0.3396, 0.5643], ["Ga", 0.8326, 0.6688, 0.5652], ["Ga", 0.8297, 0.1723, 0.5652], ["N", 0.169, 0.6734, 0.5519], ["N", 0.3327, 0.0058, 0.5525], ["N", 0.1644, 0.1696, 0.5552], ["N", 0.3302, 0.5026, 0.5528], ["N", 0.4991, 0.8382, 0.5525], ["N", 0.5008, 0.3377, 0.5525], ["N", 0.6652, 0.671, 0.552], ["N", 0.8284, 0.0019, 0.5535], ["N", 0.6687, 0.1741, 0.5513], ["N", 0.8342, 0.5055, 0.5517], ["N", 0.0012, 0.8387, 0.5546], ["N", 0.9981, 0.3409, 0.5541], ["Ga", 0.1668, 0.6681, 0.5134], ["Ga", 0.3324, 0.0005, 0.5137], ["Ga", 0.1664, 0.1668, 0.5147], ["Ga", 0.3322, 0.5001, 0.5134], ["Ga", 0.4999, 0.8338, 0.5132], ["Ga", 0.4999, 0.333, 0.5133], ["Ga", 0.6671, 0.6674, 0.5129], ["Ga", 0.833, 0.0001, 0.5139], ["Ga", 0.6673, 0.1677, 0.5127], ["Ga", 0.8339, 0.5007, 0.5131], ["Ga", 0.0011, 0.8345, 0.5146], ["Ga", 0.9999, 0.335, 0.5141], ["N", 0.0, 0.5, 0.5005], ["N", 0.1667, 0.8333, 0.5005], ["N", 0.0, 0.0, 0.5005], ["N", 0.1667, 0.3333, 0.5005], ["N", 0.3333, 0.6667, 0.5005], ["N", 0.3333, 0.1667, 0.5005], ["N", 0.5, 0.5, 0.5005], ["N", 0.6667, 0.8333, 0.5005], ["N", 0.5, 0.0, 0.5005], ["N", 0.6667, 0.3333, 0.5005], ["N", 0.8333, 0.6667, 0.5005], ["N", 0.8333, 0.1667, 0.5005], ["Ga", 0.0, 0.5, 0.4611], ["Ga", 0.1667, 0.8333, 0.4611], ["Ga", 0.0, 0.0, 0.4611], ["Ga", 0.1667, 0.3333, 0.4611], ["Ga", 0.3333, 0.6667, 0.4611], ["Ga", 0.3333, 0.1667, 0.4611], ["Ga", 0.5, 0.5, 0.4611], ["Ga", 0.6667, 0.8333, 0.4611], ["Ga", 0.5, 0.0, 0.4611], ["Ga", 0.6667, 0.3333, 0.4611], ["Ga", 0.8333, 0.6667, 0.4611], ["Ga", 0.8333, 0.1667, 0.4611], ["N", 0.1667, 0.6667, 0.4482], ["N", 0.3333, 1.0, 0.4482], ["N", 0.1667, 0.1667, 0.4482], ["N", 0.3333, 0.5, 0.4482], ["N", 0.5, 0.8333, 0.4482], ["N", 0.5, 0.3333, 0.4482], ["N", 0.6667, 0.6667, 0.4482], ["N", 0.8333, 1.0, 0.4482], ["N", 0.6667, 0.1667, 0.4482], ["N", 0.8333, 0.5, 0.4482], ["N", 0.0, 0.8333, 0.4482], ["N", 1.0, 0.3333, 0.4482], ["Ga", 0.1667, 0.6667, 0.4087], ["Ga", 0.3333, 1.0, 0.4087], ["Ga", 0.1667, 0.1667, 0.4087], ["Ga", 0.3333, 0.5, 0.4087], ["Ga", 0.5, 0.8333, 0.4087], ["Ga", 0.5, 0.3333, 0.4087], ["Ga", 0.6667, 0.6667, 0.4087], ["Ga", 0.8333, 1.0, 0.4087], ["Ga", 0.6667, 0.1667, 0.4087], ["Ga", 0.8333, 0.5, 0.4087], ["Ga", 0.0, 0.8333, 0.4087], ["Ga", 1.0, 0.3333, 0.4087], ["N", 0.0, 0.5, 0.3958], ["N", 0.1667, 0.8333, 0.3958], ["N", 0.0, 0.0, 0.3958], ["N", 0.1667, 0.3333, 0.3958], ["N", 0.3333, 0.6667, 0.3958], ["N", 0.3333, 0.1667, 0.3958], ["N", 0.5, 0.5, 0.3958], ["N", 0.6667, 0.8333, 0.3958], ["N", 0.5, 0.0, 0.3958], ["N", 0.6667, 0.3333, 0.3958], ["N", 0.8333, 0.6667, 0.3958], ["N", 0.8333, 0.1667, 0.3958], ["Ga", 0.0, 0.5, 0.3563], ["Ga", 0.1667, 0.8333, 0.3563], ["Ga", 0.0, 0.0, 0.3563], ["Ga", 0.1667, 0.3333, 0.3563], ["Ga", 0.3333, 0.6667, 0.3563], ["Ga", 0.3333, 0.1667, 0.3563], ["Ga", 0.5, 0.5, 0.3563], ["Ga", 0.6667, 0.8333, 0.3563], ["Ga", 0.5, 0.0, 0.3563], ["Ga", 0.6667, 0.3333, 0.3563], ["Ga", 0.8333, 0.6667, 0.3563], ["Ga", 0.8333, 0.1667, 0.3563], ["N", 0.1667, 0.6667, 0.3434], ["N", 0.3333, 1.0, 0.3434], ["N", 0.1667, 0.1667, 0.3434], ["N", 0.3333, 0.5, 0.3434], ["N", 0.5, 0.8333, 0.3434], ["N", 0.5, 0.3333, 0.3434], ["N", 0.6667, 0.6667, 0.3434], ["N", 0.8333, 1.0, 0.3434], ["N", 0.6667, 0.1667, 0.3434], ["N", 0.8333, 0.5, 0.3434], ["N", 0.0, 0.8333, 0.3434], ["N", 1.0, 0.3333, 0.3434], ["H", 0.3333, 1.0, 0.3228], ["H", 0.1667, 0.1667, 0.3228], ["H", 0.3333, 0.5, 0.3228], ["H", 0.5, 0.8333, 0.3228], ["H", 0.6667, 0.6667, 0.3228], ["H", 0.6667, 0.1667, 0.3228], ["H", 0.8333, 0.5, 0.3228], ["H", 0.0, 0.8333, 0.3228], ["H", 1.0, 0.3333, 0.3228], ["Ga", 0.0001, 0.4989, 0.0019], ["Ga", 0.1675, 0.8343, 0.0009], ["Ga", 0.9983, 0.9965, 0.001], ["Ga", 0.1723, 0.3305, 0.0003], ["Ga", 0.3337, 0.6655, 0.0028], ["Ga", 0.3367, 0.1633, 0.0012], ["Ga", 0.504, 0.4986, 0.9999], ["Ga", 0.6665, 0.8288, 0.0016], ["Ga", 0.5007, 0.9973, 0.9998], ["Ga", 0.6682, 0.3325, 0.9987], ["Ga", 0.8343, 0.6657, 0.9991], ["Ga", 0.8362, 0.1692, 0.9981], ["N", 0.1663, 0.6647, 0.0138], ["N", 0.3356, 0.9963, 0.0137], ["N", 0.1677, 0.1643, 0.0137], ["N", 0.3357, 0.4987, 0.0126], ["N", 0.4996, 0.8313, 0.0142], ["N", 0.5016, 0.33, 0.0134], ["N", 0.6687, 0.6644, 0.014], ["N", 0.8327, 0.0017, 0.0123], ["N", 0.6687, 0.166, 0.0118], ["N", 0.8351, 0.4986, 0.0132], ["N", 0.9992, 0.8309, 0.0132], ["N", 0.0052, 0.333, 0.0123], ["Ga", 0.1664, 0.6667, 0.0529], ["Ga", 0.334, 0.9995, 0.0525], ["Ga", 0.167, 0.1663, 0.0525], ["Ga", 0.3341, 0.4994, 0.0523], ["Ga", 0.5004, 0.8339, 0.0529], ["Ga", 0.5007, 0.3329, 0.0522], ["Ga", 0.6672, 0.6661, 0.0525], ["Ga", 0.8333, 0.0008, 0.0519], ["Ga", 0.6671, 0.167, 0.0515], ["Ga", 0.8329, 0.5, 0.0522], ["Ga", 0.9993, 0.8324, 0.0522], ["Ga", 0.0006, 0.3327, 0.0521], ["N", 0.0, 0.5, 0.0653], ["N", 0.1667, 0.8333, 0.0653], ["N", 0.0, 0.0, 0.0653], ["N", 0.1667, 0.3333, 0.0653], ["N", 0.3333, 0.6667, 0.0653], ["N", 0.3333, 0.1667, 0.0653], ["N", 0.5, 0.5, 0.0653], ["N", 0.6667, 0.8333, 0.0653], ["N", 0.5, 0.0, 0.0653], ["N", 0.6667, 0.3333, 0.0653], ["N", 0.8333, 0.6667, 0.0653], ["N", 0.8333, 0.1667, 0.0653], ["Ga", 0.0, 0.5, 0.1048], ["Ga", 0.1667, 0.8333, 0.1048], ["Ga", 0.0, 0.0, 0.1048], ["Ga", 0.1667, 0.3333, 0.1048], ["Ga", 0.3333, 0.6667, 0.1048], ["Ga", 0.3333, 0.1667, 0.1048], ["Ga", 0.5, 0.5, 0.1048], ["Ga", 0.6667, 0.8333, 0.1048], ["Ga", 0.5, 0.0, 0.1048], ["Ga", 0.6667, 0.3333, 0.1048], ["Ga", 0.8333, 0.6667, 0.1048], ["Ga", 0.8333, 0.1667, 0.1048], ["N", 0.1667, 0.6667, 0.1177], ["N", 0.3333, 1.0, 0.1177], ["N", 0.1667, 0.1667, 0.1177], ["N", 0.3333, 0.5, 0.1177], ["N", 0.5, 0.8333, 0.1177], ["N", 0.5, 0.3333, 0.1177], ["N", 0.6667, 0.6667, 0.1177], ["N", 0.8333, 1.0, 0.1177], ["N", 0.6667, 0.1667, 0.1177], ["N", 0.8333, 0.5, 0.1177], ["N", 0.0, 0.8333, 0.1177], ["N", 1.0, 0.3333, 0.1177], ["Ga", 0.1667, 0.6667, 0.1571], ["Ga", 0.3333, 1.0, 0.1571], ["Ga", 0.1667, 0.1667, 0.1571], ["Ga", 0.3333, 0.5, 0.1571], ["Ga", 0.5, 0.8333, 0.1571], ["Ga", 0.5, 0.3333, 0.1571], ["Ga", 0.6667, 0.6667, 0.1571], ["Ga", 0.8333, 1.0, 0.1571], ["Ga", 0.6667, 0.1667, 0.1571], ["Ga", 0.8333, 0.5, 0.1571], ["Ga", 0.0, 0.8333, 0.1571], ["Ga", 1.0, 0.3333, 0.1571], ["N", 0.0, 0.5, 0.17], ["N", 0.1667, 0.8333, 0.17], ["N", 0.0, 0.0, 0.17], ["N", 0.1667, 0.3333, 0.17], ["N", 0.3333, 0.6667, 0.17], ["N", 0.3333, 0.1667, 0.17], ["N", 0.5, 0.5, 0.17], ["N", 0.6667, 0.8333, 0.17], ["N", 0.5, 0.0, 0.17], ["N", 0.6667, 0.3333, 0.17], ["N", 0.8333, 0.6667, 0.17], ["N", 0.8333, 0.1667, 0.17], ["Ga", 0.0, 0.5, 0.2095], ["Ga", 0.1667, 0.8333, 0.2095], ["Ga", 0.0, 0.0, 0.2095], ["Ga", 0.1667, 0.3333, 0.2095], ["Ga", 0.3333, 0.6667, 0.2095], ["Ga", 0.3333, 0.1667, 0.2095], ["Ga", 0.5, 0.5, 0.2095], ["Ga", 0.6667, 0.8333, 0.2095], ["Ga", 0.5, 0.0, 0.2095], ["Ga", 0.6667, 0.3333, 0.2095], ["Ga", 0.8333, 0.6667, 0.2095], ["Ga", 0.8333, 0.1667, 0.2095], ["N", 0.1667, 0.6667, 0.2224], ["N", 0.3333, 1.0, 0.2224], ["N", 0.1667, 0.1667, 0.2224], ["N", 0.3333, 0.5, 0.2224], ["N", 0.5, 0.8333, 0.2224], ["N", 0.5, 0.3333, 0.2224], ["N", 0.6667, 0.6667, 0.2224], ["N", 0.8333, 1.0, 0.2224], ["N", 0.6667, 0.1667, 0.2224], ["N", 0.8333, 0.5, 0.2224], ["N", 0.0, 0.8333, 0.2224], ["N", 1.0, 0.3333, 0.2224], ["H", 0.3333, 1.0, 0.243], ["H", 0.1667, 0.1667, 0.243], ["H", 0.3333, 0.5, 0.243], ["H", 0.5, 0.8333, 0.243], ["H", 0.6667, 0.6667, 0.243], ["H", 0.6667, 0.1667, 0.243], ["H", 0.8333, 0.5, 0.243], ["H", 0.0, 0.8333, 0.243], ["H", 1.0, 0.3333, 0.243], ["O", 0.3143, 0.0762, 0.7557], ["O", 0.4172, 0.9039, 0.7371], ["O", 0.9179, 0.4222, 0.6372], ["O", 0.0276, 0.5094, 0.9624], ["Ge", 0.7192, 0.0521, 0.865], ["O", 0.5983, 0.4588, 0.6398], ["O", 0.3596, 0.7163, 0.8714], ["O", 0.0821, 0.4875, 0.8717], ["O", 0.1673, 0.7314, 0.6476], ["O", 0.2393, 0.3081, 0.8495], ["O", 0.4984, 0.972, 0.9631], ["Ti", 0.1791, 0.3076, 0.8154], ["Ge", 0.9717, 0.5613, 0.7427], ["O", 0.0866, 0.3828, 0.9218], ["Ge", 0.2279, 0.1677, 0.7638], ["O", 0.6992, 0.3553, 0.6008], ["Ge", 0.1885, 0.6614, 0.8814], ["Ti", 0.1897, 0.0088, 0.682], ["O", 0.8103, 0.1593, 0.6031], ["Ge", 0.1679, 0.1208, 0.9522], ["O", 0.6217, 0.2035, 0.7477], ["Ge", 0.2858, 0.8931, 0.6317], ["O", 0.2196, 0.0548, 0.8545], ["O", 0.0447, 0.0626, 0.7614], ["Ge", 0.667, 0.4997, 0.9508], ["O", 0.7467, 0.6907, 0.697], ["O", 0.1771, 0.1777, 0.9189], ["O", 0.3573, 0.493, 0.7005], ["O", 0.4507, 0.8964, 0.6397], ["O", 0.1204, 0.8487, 0.8137], ["O", 0.8771, 0.61, 0.6525], ["O", 0.5108, 0.4809, 0.9638], ["O", 0.2105, 0.8966, 0.705], ["O", 0.683, 0.0602, 0.8307], ["O", 0.4861, 0.7759, 0.9193], ["O", 0.1717, 0.6805, 0.9159], ["O", 0.954, 0.9974, 0.6046], ["Ge", 0.2228, 0.3511, 0.9268], ["Ge", 0.9366, 0.3514, 0.9408], ["O", 0.3965, 0.9615, 0.8408], ["O", 0.9751, 0.6685, 0.7694], ["Ge", 0.6358, 0.0796, 0.6257], ["O", 0.8395, 0.5308, 0.7201], ["O", 0.6421, 0.2082, 0.6472], ["Ge", 0.5152, 0.8405, 0.887], ["O", 0.5587, 0.552, 0.866], ["O", 0.4729, 0.6832, 0.7673], ["O", 0.0062, 0.1887, 0.6476], ["Ge", 0.5056, 0.8279, 0.9522], ["Ti", 0.6389, 0.7035, 0.7794], ["O", 0.2636, 0.232, 0.7968], ["O", 0.7486, 0.313, 0.7987], ["O", 0.1518, 0.8068, 0.9643], ["O", 0.1689, 0.4792, 0.6589], ["O", 0.8826, 0.183, 0.8765], ["Ge", 0.3437, 0.2317, 0.8559], ["Ge", 0.2202, 0.9068, 0.8433], ["Ge", 0.4622, 0.7565, 0.6234], ["Ge", 0.9132, 0.3558, 0.8804], ["Ge", 0.5129, 0.9541, 0.8181], ["Ge", 0.0153, 0.6032, 0.6324], ["O", 0.492, 0.5144, 0.6018], ["O", 0.9303, 0.3952, 0.754], ["O", 0.1516, 0.3675, 0.6033], ["Ge", 0.7752, 0.2562, 0.7672], ["O", 0.0036, 0.9013, 0.6728], ["O", 0.0062, 0.0038, 0.9642], ["O", 0.7663, 0.5482, 0.8285], ["Ge", 0.1533, 0.3443, 0.6376], ["O", 0.3072, 0.3405, 0.6464], ["O", 0.3738, 0.4783, 0.9118], ["O", 0.5199, 0.0406, 0.5995], ["O", 0.4218, 0.2757, 0.8878], ["Ge", 0.9089, 0.0576, 0.7818], ["Ge", 0.3653, 0.3482, 0.7119], ["Ge", 0.6977, 0.5603, 0.7212], ["O", 0.686, 0.6249, 0.7525], ["O", 0.5735, 0.0235, 0.8857], ["Ge", 0.8324, 0.4358, 0.8241], ["O", 0.313, 0.124, 0.9651], ["Ti", 0.7345, 0.3876, 0.6349], ["O", 0.2946, 0.3203, 0.7445], ["O", 0.249, 0.4884, 0.8046], ["O", 0.3225, 0.6898, 0.6017], ["O", 0.7395, 0.7613, 0.6461], ["Ge", 0.8513, 0.7417, 0.6681], ["O", 0.8002, 0.354, 0.8556], ["O", 0.3258, 0.6798, 0.9637], ["O", 0.8615, 0.2097, 0.9615], ["O", 0.6741, 0.8738, 0.8713], ["O", 0.3486, 0.7368, 0.691], ["O", 0.4883, 0.314, 0.8336], ["O", 0.9948, 0.1765, 0.8085], ["O", 0.72, 0.996, 0.6413], ["Ge", 0.3282, 0.5858, 0.6758], ["O", 0.2126, 0.9063, 0.6023], ["Ge", 0.5056, 0.4539, 0.8959], ["O", 0.7856, 0.8805, 0.7872], ["Ge", 0.2768, 0.7917, 0.7162], ["O", 0.8044, 0.1154, 0.7661], ["O", 0.1355, 0.7708, 0.8666], ["Ge", 0.3546, 0.658, 0.7932], ["O", 0.4554, 0.6465, 0.6494], ["O", 0.7943, 0.6537, 0.601], ["O", 0.8146, 0.6497, 0.9628], ["O", 0.6338, 0.8032, 0.9656], ["O", 0.2659, 0.1863, 0.696], ["Ge", 0.4604, 0.0536, 0.7563], ["Ge", 0.1703, 0.6774, 0.9501], ["O", 0.6523, 0.5048, 0.9156], ["Ge", 0.6599, 0.6451, 0.6195], ["O", 0.8525, 0.372, 0.9126], ["Ge", 0.4318, 0.3589, 0.623], ["O", 0.545, 0.4038, 0.7131], ["O", 0.023, 0.6188, 0.5975], ["O", 0.2974, 0.0226, 0.6536], ["O", 0.6123, 0.7803, 0.6038], ["O", 0.2443, 0.7231, 0.7844], ["O", 0.0109, 0.5463, 0.8176], ["O", 0.3702, 0.2129, 0.6035], ["O", 0.5666, 0.5858, 0.808], ["O", 0.2009, 0.3051, 0.963], ["Ge", 0.5917, 0.4982, 0.8346], ["O", 0.4742, 0.7804, 0.8168], ["Ge", 0.8837, 0.0756, 0.6241], ["Ge", 0.0844, 0.695, 0.7969], ["O", 0.6878, 0.359, 0.9622], ["O", 0.1379, 0.6344, 0.7284], ["O", 0.5014, 0.0283, 0.7887]]}, "structure_after_r2scan": {"lattice_angstrom": [[9.567, 5.524, 0.0], [-9.567, 5.524, 0.0], [0.0, 0.0, 49.587]], "sites_fractional": [["Ga", 0.0003, 0.5093, 0.5662], ["Ga", 0.1687, 0.8333, 0.5674], ["Ga", 0.994, 0.9982, 0.5678], ["Ga", 0.1635, 0.3351, 0.5671], ["Ga", 0.3304, 0.668, 0.5649], ["Ga", 0.3356, 0.168, 0.5667], ["Ga", 0.4978, 0.5003, 0.5631], ["Ga", 0.6602, 0.829, 0.5651], ["Ga", 0.5012, 0.0053, 0.5635], ["Ga", 0.6695, 0.3365, 0.5644], ["Ga", 0.8321, 0.6653, 0.5652], ["Ga", 0.8291, 0.1681, 0.5655], ["N", 0.1684, 0.6707, 0.5519], ["N", 0.3331, 0.0035, 0.5524], ["N", 0.1641, 0.1666, 0.5549], ["N", 0.3298, 0.4997, 0.5528], ["N", 0.4988, 0.8347, 0.5525], ["N", 0.5009, 0.3351, 0.5524], ["N", 0.6645, 0.6676, 0.552], ["N", 0.8279, 0.9986, 0.5534], ["N", 0.6684, 0.1708, 0.5514], ["N", 0.8335, 0.5023, 0.5516], ["N", 0.0006, 0.8352, 0.5544], ["N", 0.9976, 0.3373, 0.5542], ["Ga", 0.1668, 0.6677, 0.5133], ["Ga", 0.3327, 0.0004, 0.5136], ["Ga", 0.1663, 0.1664, 0.5146], ["Ga", 0.3321, 0.4998, 0.5134], ["Ga", 0.5, 0.8334, 0.5132], ["Ga", 0.5001, 0.3328, 0.5132], ["Ga", 0.667, 0.6671, 0.5129], ["Ga", 0.8327, 0.9997, 0.5138], ["Ga", 0.6673, 0.1674, 0.5128], ["Ga", 0.8337, 0.5004, 0.5131], ["Ga", 0.0008, 0.834, 0.5144], ["Ga", 0.9997, 0.3345, 0.5142], ["N", 0.0, 0.5, 0.5005], ["N", 0.1667, 0.8333, 0.5005], ["N", 0.0, 0.0, 0.5005], ["N", 0.1667, 0.3333, 0.5005], ["N", 0.3333, 0.6667, 0.5005], ["N", 0.3333, 0.1667, 0.5005], ["N", 0.5, 0.5, 0.5005], ["N", 0.6667, 0.8333, 0.5005], ["N", 0.5, 0.0, 0.5005], ["N", 0.6667, 0.3333, 0.5005], ["N", 0.8333, 0.6667, 0.5005], ["N", 0.8333, 0.1667, 0.5005], ["Ga", 0.0, 0.5, 0.4611], ["Ga", 0.1667, 0.8333, 0.4611], ["Ga", 0.0, 0.0, 0.4611], ["Ga", 0.1667, 0.3333, 0.4611], ["Ga", 0.3333, 0.6667, 0.4611], ["Ga", 0.3333, 0.1667, 0.4611], ["Ga", 0.5, 0.5, 0.4611], ["Ga", 0.6667, 0.8333, 0.4611], ["Ga", 0.5, 0.0, 0.4611], ["Ga", 0.6667, 0.3333, 0.4611], ["Ga", 0.8333, 0.6667, 0.4611], ["Ga", 0.8333, 0.1667, 0.4611], ["N", 0.1667, 0.6667, 0.4482], ["N", 0.3333, 1.0, 0.4482], ["N", 0.1667, 0.1667, 0.4482], ["N", 0.3333, 0.5, 0.4482], ["N", 0.5, 0.8333, 0.4482], ["N", 0.5, 0.3333, 0.4482], ["N", 0.6667, 0.6667, 0.4482], ["N", 0.8333, 1.0, 0.4482], ["N", 0.6667, 0.1667, 0.4482], ["N", 0.8333, 0.5, 0.4482], ["N", 0.0, 0.8333, 0.4482], ["N", 1.0, 0.3333, 0.4482], ["Ga", 0.1667, 0.6667, 0.4087], ["Ga", 0.3333, 1.0, 0.4087], ["Ga", 0.1667, 0.1667, 0.4087], ["Ga", 0.3333, 0.5, 0.4087], ["Ga", 0.5, 0.8333, 0.4087], ["Ga", 0.5, 0.3333, 0.4087], ["Ga", 0.6667, 0.6667, 0.4087], ["Ga", 0.8333, 1.0, 0.4087], ["Ga", 0.6667, 0.1667, 0.4087], ["Ga", 0.8333, 0.5, 0.4087], ["Ga", 0.0, 0.8333, 0.4087], ["Ga", 1.0, 0.3333, 0.4087], ["N", 0.0, 0.5, 0.3958], ["N", 0.1667, 0.8333, 0.3958], ["N", 0.0, 0.0, 0.3958], ["N", 0.1667, 0.3333, 0.3958], ["N", 0.3333, 0.6667, 0.3958], ["N", 0.3333, 0.1667, 0.3958], ["N", 0.5, 0.5, 0.3958], ["N", 0.6667, 0.8333, 0.3958], ["N", 0.5, 0.0, 0.3958], ["N", 0.6667, 0.3333, 0.3958], ["N", 0.8333, 0.6667, 0.3958], ["N", 0.8333, 0.1667, 0.3958], ["Ga", 0.0, 0.5, 0.3563], ["Ga", 0.1667, 0.8333, 0.3563], ["Ga", 0.0, 0.0, 0.3563], ["Ga", 0.1667, 0.3333, 0.3563], ["Ga", 0.3333, 0.6667, 0.3563], ["Ga", 0.3333, 0.1667, 0.3563], ["Ga", 0.5, 0.5, 0.3563], ["Ga", 0.6667, 0.8333, 0.3563], ["Ga", 0.5, 0.0, 0.3563], ["Ga", 0.6667, 0.3333, 0.3563], ["Ga", 0.8333, 0.6667, 0.3563], ["Ga", 0.8333, 0.1667, 0.3563], ["N", 0.1667, 0.6667, 0.3434], ["N", 0.3333, 1.0, 0.3434], ["N", 0.1667, 0.1667, 0.3434], ["N", 0.3333, 0.5, 0.3434], ["N", 0.5, 0.8333, 0.3434], ["N", 0.5, 0.3333, 0.3434], ["N", 0.6667, 0.6667, 0.3434], ["N", 0.8333, 1.0, 0.3434], ["N", 0.6667, 0.1667, 0.3434], ["N", 0.8333, 0.5, 0.3434], ["N", 0.0, 0.8333, 0.3434], ["N", 1.0, 0.3333, 0.3434], ["H", 0.3333, 1.0, 0.3228], ["H", 0.1667, 0.1667, 0.3228], ["H", 0.3333, 0.5, 0.3228], ["H", 0.5, 0.8333, 0.3228], ["H", 0.6667, 0.6667, 0.3228], ["H", 0.6667, 0.1667, 0.3228], ["H", 0.8333, 0.5, 0.3228], ["H", 0.0, 0.8333, 0.3228], ["H", 1.0, 0.3333, 0.3228], ["Ga", 0.9989, 0.498, 0.0019], ["Ga", 0.1662, 0.8334, 0.0005], ["Ga", 0.9973, 0.9958, 0.0009], ["Ga", 0.1719, 0.3302, 0.0003], ["Ga", 0.332, 0.6649, 0.0029], ["Ga", 0.336, 0.1628, 0.001], ["Ga", 0.503, 0.498, 0.9996], ["Ga", 0.6655, 0.8283, 0.0012], ["Ga", 0.5002, 0.9976, 0.9998], ["Ga", 0.6671, 0.3317, 0.9988], ["Ga", 0.833, 0.6645, 0.9986], ["Ga", 0.8359, 0.1688, 0.9982], ["N", 0.1649, 0.6642, 0.0137], ["N", 0.3345, 0.9957, 0.0135], ["N", 0.1671, 0.1638, 0.0136], ["N", 0.3353, 0.4986, 0.0124], ["N", 0.4987, 0.8309, 0.014], ["N", 0.5007, 0.3298, 0.0132], ["N", 0.6681, 0.6642, 0.0136], ["N", 0.8318, 0.0008, 0.0121], ["N", 0.6686, 0.1657, 0.0118], ["N", 0.8342, 0.4981, 0.0131], ["N", 0.9981, 0.8298, 0.0129], ["N", 0.0049, 0.3328, 0.0123], ["Ga", 0.1661, 0.6667, 0.0529], ["Ga", 0.3338, 0.9995, 0.0525], ["Ga", 0.1669, 0.1662, 0.0525], ["Ga", 0.3341, 0.4994, 0.0523], ["Ga", 0.5003, 0.8338, 0.0528], ["Ga", 0.5005, 0.3329, 0.0522], ["Ga", 0.6671, 0.6661, 0.0523], ["Ga", 0.8331, 0.0006, 0.0519], ["Ga", 0.667, 0.167, 0.0516], ["Ga", 0.8327, 0.5001, 0.0522], ["Ga", 0.999, 0.8322, 0.0522], ["Ga", 0.0005, 0.3328, 0.0522], ["N", 0.0, 0.5, 0.0653], ["N", 0.1667, 0.8333, 0.0653], ["N", 0.0, 0.0, 0.0653], ["N", 0.1667, 0.3333, 0.0653], ["N", 0.3333, 0.6667, 0.0653], ["N", 0.3333, 0.1667, 0.0653], ["N", 0.5, 0.5, 0.0653], ["N", 0.6667, 0.8333, 0.0653], ["N", 0.5, 0.0, 0.0653], ["N", 0.6667, 0.3333, 0.0653], ["N", 0.8333, 0.6667, 0.0653], ["N", 0.8333, 0.1667, 0.0653], ["Ga", 0.0, 0.5, 0.1048], ["Ga", 0.1667, 0.8333, 0.1048], ["Ga", 0.0, 0.0, 0.1048], ["Ga", 0.1667, 0.3333, 0.1048], ["Ga", 0.3333, 0.6667, 0.1048], ["Ga", 0.3333, 0.1667, 0.1048], ["Ga", 0.5, 0.5, 0.1048], ["Ga", 0.6667, 0.8333, 0.1048], ["Ga", 0.5, 0.0, 0.1048], ["Ga", 0.6667, 0.3333, 0.1048], ["Ga", 0.8333, 0.6667, 0.1048], ["Ga", 0.8333, 0.1667, 0.1048], ["N", 0.1667, 0.6667, 0.1177], ["N", 0.3333, 1.0, 0.1177], ["N", 0.1667, 0.1667, 0.1177], ["N", 0.3333, 0.5, 0.1177], ["N", 0.5, 0.8333, 0.1177], ["N", 0.5, 0.3333, 0.1177], ["N", 0.6667, 0.6667, 0.1177], ["N", 0.8333, 1.0, 0.1177], ["N", 0.6667, 0.1667, 0.1177], ["N", 0.8333, 0.5, 0.1177], ["N", 0.0, 0.8333, 0.1177], ["N", 1.0, 0.3333, 0.1177], ["Ga", 0.1667, 0.6667, 0.1571], ["Ga", 0.3333, 1.0, 0.1571], ["Ga", 0.1667, 0.1667, 0.1571], ["Ga", 0.3333, 0.5, 0.1571], ["Ga", 0.5, 0.8333, 0.1571], ["Ga", 0.5, 0.3333, 0.1571], ["Ga", 0.6667, 0.6667, 0.1571], ["Ga", 0.8333, 1.0, 0.1571], ["Ga", 0.6667, 0.1667, 0.1571], ["Ga", 0.8333, 0.5, 0.1571], ["Ga", 0.0, 0.8333, 0.1571], ["Ga", 1.0, 0.3333, 0.1571], ["N", 0.0, 0.5, 0.17], ["N", 0.1667, 0.8333, 0.17], ["N", 0.0, 0.0, 0.17], ["N", 0.1667, 0.3333, 0.17], ["N", 0.3333, 0.6667, 0.17], ["N", 0.3333, 0.1667, 0.17], ["N", 0.5, 0.5, 0.17], ["N", 0.6667, 0.8333, 0.17], ["N", 0.5, 0.0, 0.17], ["N", 0.6667, 0.3333, 0.17], ["N", 0.8333, 0.6667, 0.17], ["N", 0.8333, 0.1667, 0.17], ["Ga", 0.0, 0.5, 0.2095], ["Ga", 0.1667, 0.8333, 0.2095], ["Ga", 0.0, 0.0, 0.2095], ["Ga", 0.1667, 0.3333, 0.2095], ["Ga", 0.3333, 0.6667, 0.2095], ["Ga", 0.3333, 0.1667, 0.2095], ["Ga", 0.5, 0.5, 0.2095], ["Ga", 0.6667, 0.8333, 0.2095], ["Ga", 0.5, 0.0, 0.2095], ["Ga", 0.6667, 0.3333, 0.2095], ["Ga", 0.8333, 0.6667, 0.2095], ["Ga", 0.8333, 0.1667, 0.2095], ["N", 0.1667, 0.6667, 0.2224], ["N", 0.3333, 1.0, 0.2224], ["N", 0.1667, 0.1667, 0.2224], ["N", 0.3333, 0.5, 0.2224], ["N", 0.5, 0.8333, 0.2224], ["N", 0.5, 0.3333, 0.2224], ["N", 0.6667, 0.6667, 0.2224], ["N", 0.8333, 1.0, 0.2224], ["N", 0.6667, 0.1667, 0.2224], ["N", 0.8333, 0.5, 0.2224], ["N", 0.0, 0.8333, 0.2224], ["N", 1.0, 0.3333, 0.2224], ["H", 0.3333, 1.0, 0.243], ["H", 0.1667, 0.1667, 0.243], ["H", 0.3333, 0.5, 0.243], ["H", 0.5, 0.8333, 0.243], ["H", 0.6667, 0.6667, 0.243], ["H", 0.6667, 0.1667, 0.243], ["H", 0.8333, 0.5, 0.243], ["H", 0.0, 0.8333, 0.243], ["H", 1.0, 0.3333, 0.243], ["O", 0.3106, 0.0449, 0.7575], ["O", 0.4153, 0.8845, 0.7348], ["O", 0.9148, 0.4067, 0.6378], ["O", 0.0233, 0.5072, 0.9621], ["Ge", 0.7153, 0.0374, 0.8649], ["O", 0.5973, 0.4464, 0.6396], ["O", 0.353, 0.7043, 0.8717], ["O", 0.0769, 0.4757, 0.8715], ["O", 0.1667, 0.7149, 0.6474], ["O", 0.2343, 0.2928, 0.8476], ["O", 0.4976, 0.9733, 0.963], ["Ti", 0.1756, 0.2891, 0.8133], ["Ge", 0.9709, 0.5366, 0.7413], ["O", 0.091, 0.3871, 0.9222], ["Ge", 0.2322, 0.1471, 0.7627], ["O", 0.6977, 0.3433, 0.6009], ["Ge", 0.1816, 0.6499, 0.8813], ["Ti", 0.1886, 0.9885, 0.6813], ["O", 0.8081, 0.1477, 0.6033], ["Ge", 0.1663, 0.1192, 0.9521], ["O", 0.6181, 0.1827, 0.747], ["Ge", 0.2839, 0.8754, 0.6311], ["O", 0.2121, 0.0393, 0.8524], ["O", 0.0494, 0.0495, 0.7582], ["Ge", 0.6635, 0.4941, 0.9505], ["O", 0.7575, 0.6816, 0.6979], ["O", 0.175, 0.1762, 0.9188], ["O", 0.3602, 0.473, 0.7002], ["O", 0.4501, 0.8815, 0.6399], ["O", 0.1153, 0.8278, 0.8117], ["O", 0.8761, 0.5974, 0.6523], ["O", 0.5088, 0.4804, 0.9633], ["O", 0.2006, 0.8674, 0.7036], ["O", 0.6799, 0.0372, 0.8304], ["O", 0.4699, 0.772, 0.9197], ["O", 0.1578, 0.6772, 0.9152], ["O", 0.9496, 0.9839, 0.6041], ["Ge", 0.2246, 0.3507, 0.9269], ["Ge", 0.9369, 0.3484, 0.9407], ["O", 0.3933, 0.9585, 0.8373], ["O", 0.9738, 0.6448, 0.7678], ["Ge", 0.6315, 0.063, 0.6262], ["O", 0.8404, 0.5077, 0.7184], ["O", 0.6378, 0.1929, 0.6472], ["Ge", 0.508, 0.8305, 0.8871], ["O", 0.5629, 0.5366, 0.8648], ["O", 0.4801, 0.6768, 0.7671], ["O", 0.0054, 0.1727, 0.6476], ["Ge", 0.5013, 0.8273, 0.9524], ["Ti", 0.6414, 0.6835, 0.7777], ["O", 0.261, 0.2113, 0.7957], ["O", 0.7486, 0.2856, 0.7979], ["O", 0.15, 0.8055, 0.9639], ["O", 0.1684, 0.4615, 0.6592], ["O", 0.879, 0.1694, 0.8762], ["Ge", 0.3376, 0.2159, 0.8545], ["Ge", 0.215, 0.8922, 0.8412], ["Ge", 0.46, 0.7414, 0.6234], ["Ge", 0.9084, 0.3421, 0.88], ["Ge", 0.5098, 0.934, 0.8177], ["Ge", 0.0125, 0.5873, 0.6326], ["O", 0.4902, 0.5021, 0.6018], ["O", 0.9274, 0.3709, 0.7529], ["O", 0.1524, 0.3521, 0.6035], ["Ge", 0.7725, 0.2308, 0.7659], ["O", 0.004, 0.89, 0.6709], ["O", 0.005, 0.001, 0.964], ["O", 0.7609, 0.5249, 0.8251], ["Ge", 0.1525, 0.3275, 0.6377], ["O", 0.3062, 0.3233, 0.6466], ["O", 0.3742, 0.4711, 0.9102], ["O", 0.5174, 0.0241, 0.5997], ["O", 0.415, 0.2613, 0.8865], ["Ge", 0.9112, 0.0378, 0.7788], ["Ge", 0.3725, 0.3285, 0.7104], ["Ge", 0.7004, 0.5395, 0.7197], ["O", 0.6764, 0.5919, 0.7513], ["O", 0.5661, 0.0128, 0.884], ["Ge", 0.8296, 0.4138, 0.8225], ["O", 0.3138, 0.1262, 0.9646], ["Ti", 0.7316, 0.3722, 0.6352], ["O", 0.3144, 0.3014, 0.7439], ["O", 0.25, 0.4684, 0.8013], ["O", 0.3205, 0.6803, 0.6017], ["O", 0.7355, 0.746, 0.6466], ["Ge", 0.8517, 0.7293, 0.6678], ["O", 0.7958, 0.338, 0.8547], ["O", 0.3213, 0.6784, 0.9637], ["O", 0.863, 0.2062, 0.9613], ["O", 0.6681, 0.8598, 0.8728], ["O", 0.3506, 0.7168, 0.6904], ["O", 0.4826, 0.2967, 0.8321], ["O", 0.9926, 0.1568, 0.8056], ["O", 0.7194, 0.9824, 0.6414], ["Ge", 0.3291, 0.5652, 0.6756], ["O", 0.2101, 0.8927, 0.6022], ["Ge", 0.5028, 0.4396, 0.8949], ["O", 0.7922, 0.8596, 0.7844], ["Ge", 0.2731, 0.7683, 0.7151], ["O", 0.8045, 0.0921, 0.763], ["O", 0.1317, 0.7567, 0.8646], ["Ge", 0.3563, 0.6421, 0.7925], ["O", 0.4527, 0.6273, 0.6486], ["O", 0.7917, 0.6433, 0.6008], ["O", 0.8119, 0.6448, 0.9622], ["O", 0.6312, 0.8032, 0.9651], ["O", 0.2685, 0.1652, 0.6956], ["Ge", 0.4604, 0.0288, 0.7555], ["Ge", 0.1661, 0.6748, 0.9495], ["O", 0.6473, 0.4904, 0.9152], ["Ge", 0.6574, 0.6321, 0.6196], ["O", 0.8485, 0.3585, 0.9122], ["Ge", 0.4314, 0.3465, 0.6229], ["O", 0.5525, 0.386, 0.7085], ["O", 0.0187, 0.6034, 0.5979], ["O", 0.2976, 0.0054, 0.6532], ["O", 0.6097, 0.7681, 0.6037], ["O", 0.2434, 0.7036, 0.7829], ["O", 0.0086, 0.5241, 0.8162], ["O", 0.3712, 0.2019, 0.6032], ["O", 0.5662, 0.573, 0.8073], ["O", 0.1996, 0.3039, 0.9629], ["Ge", 0.5896, 0.4803, 0.8332], ["O", 0.4602, 0.757, 0.8184], ["Ge", 0.8818, 0.0634, 0.6239], ["Ge", 0.0827, 0.6733, 0.7955], ["O", 0.6837, 0.3537, 0.9622], ["O", 0.1371, 0.6082, 0.7271], ["O", 0.5178, 0.9954, 0.7856]]}, "definitions": "The barrier for holes is the channel's valence edge less the insulator's, and that for electrons is the insulator's conduction edge less the channel's. By our own rule, the glass's valence edge passes over one filled level for every 20 anions, which in oxides usually puts it 0.2 to 0.7 eV under the highest, and with nitrogen can put it further. Its conduction edge passes over up to as many empty levels that are spread over fewer than ten atoms.", "run_times": ["r²SCAN and HSE06 on the channel's crystal (4 atoms): 11 s on 16 vCPUs (Intel Xeon).", "melt, quench and vibrations of the glass with PET-MAD, 6 runs (114 atoms): 1,868 to 2,656 s each on 4 vCPUs (AMD EPYC).", "r²SCAN relaxation of the glass in the DFT code, 6 runs (114 atoms): 169 to 753 s each on 16 vCPUs (AMD EPYC).", "levels of the glass in the DFT code, once with HSE06 and twice with dielectric-dependent PBE0, 6 runs (114 atoms): 479 to 889 s each on 16 vCPUs (AMD EPYC, Intel Xeon).", "melt and quench of the insulator on the channel with PET-MAD, 10 runs (297 atoms): 1,477 to 2,545 s each on 16 vCPUs (AMD EPYC).", "r²SCAN relaxation of the stack in the DFT code, 10 runs (387 atoms): 447 to 1,487 s each on 16 vCPUs (Intel Xeon)."]}